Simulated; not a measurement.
{"formula": "MgCd4Se5", "space_group": "I-4", "property": "Bader charges", "method": {"name": "r²SCAN+rVV10, with Bader's analysis of the density", "program": "our DFT code", "known_error": "In our tests on over 100 crystals, our DFT code's and VASP's mean charges of an element differed by 0.01 e in the median, and by about 0.3 e at most, in perchlorates, where our DFT code's match a calculation with all the electrons."}, "notes": ["Sites are numbered by element in the order of the structure's list, and are given only where an element's atoms differ by 0.05 e or more.", "A Bader charge is not an oxidation state: in a salt it's usually smaller, and in an alloy it also counts how the atoms share the space.", "Our own script averages the atoms' charges, and gives any maximum of the density on a bond between two like atoms of a non-metal or metalloid to those atoms.", "The remaining notes are on the crystal's structure and ground state.", "The gap in r²SCAN+rVV10 is typically 20 to 30% too narrow, by our tests."], "structure": {"cell": {"a": 9.589, "c": 6.065}, "sites": [["Mg", "2a", 0, 0, 0], ["Cd", "8g", 0.1003, 0.2984, 0.5008], ["Se", "2c", 0, 0.5, 0.25], ["Se", "8g", 0.0973, 0.8044, 0.757]], "relaxed_in": "r²SCAN+rVV10", "starting_structure": "a calculated one, made by putting other elements into a structure from the Materials Project or the Crystallography Open Database and relaxing it with the learned potential PET-OMat"}, "values": {"mean_charges_e": {"Mg": 1.65, "Cd": 0.81, "Se": -0.98}, "charges_of_unlike_sites_e": {"Se1": -0.82, "Se2": -1.02}, "mean_basin_volumes_Å3": {"Mg": 6.8, "Cd": 22.1, "Se": 36.7}}, "ground_state": {"method": "r²SCAN+rVV10", "program": "our DFT code", "energy_above_hull_meV_per_atom": 6, "magnetic_order": "none"}, "run_times": {"this_property": ["Our DFT code, r²SCAN+rVV10 single point with Bader charges (10 atoms, 160 k-points): 39 s on 4 vCPUs (AMD EPYC)."]}}